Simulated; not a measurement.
{"formula": "WPdPt", "space_group": "Imm2", "property": "orbital make-up of the electronic states", "method": {"name": "r²SCAN, with Löwdin's projections of the states", "program": "our DFT code", "known_error": "In our tests on 61 crystals, our DFT code and VASP agreed within 0.05 eV on a centre and 1 point on a share nine times in ten, but another choice of orbitals often changes a share by 10 to 60% of itself, and typically moves a centre by 0.1 eV, or by 0.3 for an early metal's d and 0.7 for a metal's p."}, "notes": ["Our DFT code projects the states on free atoms' orbitals, made orthogonal by Löwdin's method, and our own script averages over energy, so counts and shares are approximate.", "A shell's centre is the mean energy of the middle 80% of its filled states, over all its element's atoms, and its marks are the means around their 10% and 90% points. Its count includes its share of the bonds, so a formally empty shell has one too.", "Energies are from the Fermi level, and states are counted down to −12 eV, or −17 for W 5d. A shell may have gaps between its marks, so its centre is a mean and needn't be a level. Weight in a distant band can pull a mark far out, and the centre too.", "Densities of states are of both spins, and are converged to about 5%, except beside narrow peaks and in dips. Those at the Fermi level are averaged over about 0.1 eV, so beside a steep edge they take in its tail.", "The rest of the states lies in shells that aren't named, such as most elements' outer s, or in no orbital, as between the atoms. Most metals' empty p shells aren't projected on, so their neighbours' counts and shares take in part of that weight.", "These states are calculated without spin–orbit coupling, which would split Pt 5d and W 5d."], "structure": {"cell": {"a": 2.769, "b": 3.939, "c": 8.244}, "sites": [["W", "2a", 0, 0, 0], ["Pd", "2a", 0, 0, 0.3341], ["Pt", "2a", 0, 0, 0.6623]], "relaxed_in": "r²SCAN", "starting_structure": "a calculated one from the Open Quantum Materials Database"}, "values": {"filled_shells": {"W 5d": {"electrons_per_atom": 4.9, "centre_eV": -3.25, "lower_mark_eV": -6.4, "upper_mark_eV": -0.6}, "Pd 4d": {"electrons_per_atom": 9.2, "centre_eV": -3.84, "lower_mark_eV": -6.2, "upper_mark_eV": -1.7}, "Pt 5d": {"electrons_per_atom": 8.8, "centre_eV": -4.26, "lower_mark_eV": -6.4, "upper_mark_eV": -1.7}}, "states_at_the_fermi_level_per_eV_per_atom": 0.53, "mean_states_per_eV_per_atom_in_ranges_from_the_fermi_level": {"−1.5 to 0 eV": 0.62, "−0.3 to 0 eV": 0.51, "0 to 0.3 eV": 0.53, "0 to 1.5 eV": 0.7}, "shares_at_the_fermi_level_percent": {"W 5d": 53, "Pt 5d": 19, "Pd 4d": 17, "the rest": 11}, "states_at_the_fermi_level_per_eV_per_atom_of_its_element": {"W 5d": 0.85, "Pd 4d": 0.27, "Pt 5d": 0.3}}, "ground_state": {"method": "r²SCAN", "program": "our DFT code", "energy_above_hull_meV_per_atom": 0, "magnetic_order": "none"}, "notes_on_the_results": {"notes": ["Within 1.5 eV of the Fermi level the density of states, per eV and atom and averaged over about 0.1 eV, is highest (1.13) at +1.25 eV. Within 1.5 eV of the Fermi level it is lowest (0.42) at +0.55 eV."]}, "run_times": {"this_property": ["Our DFT code, r²SCAN single point with density of states (3 atoms, 13×13×13 k-mesh, 25×25×25 k-mesh for the density of states): 22 s on 16 vCPUs (AMD EPYC)."]}}